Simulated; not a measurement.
{"formula": "Au6Zn12Sn", "space_group": "R-3m", "property": "Mössbauer parameters", "of": {"nucleus": "197Au"}, "method": {"name": "r²SCAN", "program": "dft", "known_error": "Those of linear gold(I) were 11 to 38% too small, and those of square-planar gold(III) up to 1.9 mm/s off, most of all where the measured one is near zero."}, "notes": ["Spin–orbit coupling is left out, which can move the gradients at and beside Au and Sn. In our tests it moved some heavy elements' by next to nothing, and Bi's in Bi₂Se₃ by over half.", "The line was fitted to shifts from −1.47 to +2.45 mm/s, so one outside that range may be further off."], "structure": {"cell": {"a": 11.532, "c": 8.573}, "sites": [["Au", "18h", 0.1344, 0.8656, 0.0762], ["Zn", "18f", 0.3879, 0, 0], ["Zn", "18h", 0.0857, 0.9143, 0.7788], ["Sn", "3b", 0, 0, 0.5]], "relaxed_in": "r²SCAN", "starting_structure": "a calculated one from the Alexandria database"}, "values": {"sites": {"Au": {"isomer_shift_mm_per_s": null, "quadrupole_splitting_mm_per_s": 0.78, "Vzz_1e21_V_per_m2": 7.16, "asymmetry": 0.39, "Vzz_axis": "at 71° to its shortest bond (to Zn)"}}}, "ground_state": {"method": "r²SCAN", "program": "dft", "energy_above_hull_meV_per_atom": 69, "magnetic_order": "none"}, "notes_on_the_results": {"notes": ["The parameters are for atoms at rest. Velocities are for the γ ray of 77.3 keV. The splitting has the sign of eQVzz, for the ground level's tabulated quadrupole moment Q of +547 mb (Stone, IAEA, INDC(NDS)-0833, 2021).", "At Au the isomer shift comes out as +3.39 mm/s.", "At Au, a coarser mesh of k-points changes the quadrupole splitting by 0.05 mm/s.", "By Löwdin's projections in the DFT code, Au's d orbitals hold 9.77 electrons, and dxy + dx²−y² − (dxz + dyz)/2 − dz² is −0.02, with z along the axis of Vzz. These counts move charge from anions to cations, so they compare only between sites with like neighbours, and to about 0.03 electron. A positive imbalance makes Vzz more positive, but uneven p orbitals, which aren't counted, often outweigh it.", "The isomer shift is against a source in Pt, from the density at the nucleus by a straight line that is fitted to the measured shifts of 12 sites. It misses those by nearly a fifth of their range, so the shift isn't given as a value."]}, "run_times": {"this_property": ["r²SCAN single point with electric field gradients (19 atoms, 9×9×9 k-mesh): 96 s on 4 vCPUs (Intel Xeon).", "r²SCAN single point with electric field gradients on a coarser k-mesh as a check (19 atoms, 7×7×7 k-mesh): 65 s on 4 vCPUs (Intel Xeon).", "r²SCAN single point (19 atoms, 7×7×7 k-mesh): 11 s on 16 vCPUs (AMD EPYC).", "Together these used 14 vCPU-minutes."]}}